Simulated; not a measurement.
{"material": "amorphous B₇₅C₂₀H₅ at 1.956 g/cm³", "family": "covalent amorphous films", "design": {"base": "B", "second": "C", "second_percent": 20, "third": "H", "third_percent": 5, "fourth": null, "fourth_percent": 0, "packing": 76}, "nominal_atomic_percent": {"B": 75.0, "C": 20.0, "H": 5.0}, "method": "One cell of this glass, which learned potentials quenched from the melt and DFT then relaxed. One cell's values scatter about the glass's. Springs hindered gas molecules from forming while it was hot, and where there is Si they also hinder any O from bonding to C or H. The density is an input. So fast a quench leaves far more dangling bonds than a real film has, and the composition may really crystallise or unmix. VASP then calculated the cells in r²SCAN+rVV10 at one k-point, without spin. A cell counts as relaxed if no force is over 0.15 eV/Å. A learned potential proposes how the ions follow a strain or a field, and directions in which it slides are pinned. That can leave one cell's modulus a fifth too high. The moduli are Voigt's averages, an upper bound. Neighbours are counted within 0.4 Å of the sum of their covalent radii but not across four-membered rings, and their means are over the atoms other than hydrogen. The mean bond length averages each kind of bond's median, and leaves out bonds to hydrogen. The formation energy is from the elements' crystals and molecules, whose runs had their own cutoff and k-meshes, with no correction. The electrons' responses are plain r²SCAN's. The spectrum is of independent electrons on a finer mesh, with the empty bands raised by HSE06's shift. The index is at 633 nm, from ε∞ in a finite field, with that spectrum's dispersion. A defect's absorption can pull a cell's index below √ε∞.", "check_against_measurements": {"summary": "Against measurements on deposited films, at their measured densities, this method's mean error, and its root-mean-square error in a change, were: Young's modulus 15% high and 31% (9 cases, and 4 with no value); index 31% high and 76% (10 cases, and 7 with no value); dielectric constant κ 4% low and 23% (13 cases, and 1 with no value). Over amorphous materials of all sorts, they were 1% high and 2% for 50 bond lengths, and 1% high and 13% for 53 coordination numbers. The index did no better than predicting no change. No formation energy or thermal conductivity was compared.", "properties": {"Young's modulus": {"bar": "missed, with an error in a change of 31%, against a bar of 22% and 143% for predicting no change", "least_change_taken_as_resolved": "37%"}, "dielectric constant κ": {"bar": "missed, with an error in a change of 23%, against a bar of 15% and 40% for predicting no change", "least_change_taken_as_resolved": "27%"}, "mean bond length": {"bar": "missed, with an error in a change of 2.7% among films, against a bar of 2% and 22% for predicting no change", "least_change_taken_as_resolved": "4%"}, "mean coordination number": {"bar": "missed, with an error in a change of 13% (15% among films), against a bar of 10% and 69% for predicting no change", "least_change_taken_as_resolved": "17%"}}, "failed": {"refractive index": "an error in a change of 76%, against a bar of 3.5% and 18% for predicting no change"}}, "atoms_in_the_cell": {"B": 77, "C": 21, "H": 5}, "density_g_per_cm3": 1.956, "youngs_modulus_gpa": 224.433, "mean_coordination": 5.051, "mean_bond_length_angstrom": 1.754, "formation_energy_ev_per_atom": 0.279, "pressure_gpa": -9.263, "bulk_modulus_gpa": 115.901, "shear_modulus_gpa": 95.32, "hse06_gap_between_levels_at_gamma_ev": 1.568, "failures": ["It gave no response to a field. Its ε∞ was very uneven or far too large, as a level in the gap can make it, and is left out."], "structure_from_the_learned_potential": {"cubic_cell_side_angstrom": 9.744, "positions_angstrom": {"B": [[1.011, 5.808, 8.494], [5.942, 8.672, 4.387], [6.803, 6.003, 5.036], [6.611, 1.376, 6.361], [1.652, 3.27, 5.408], [8.46, 3.952, 8.532], [3.349, 4.942, 3.904], [1.531, 7.486, 4.76], [1.54, 4.611, 4.191], [0.007, 2.631, 6.154], [5.535, 3.829, 9.659], [2.505, 1.578, 9.131], [8.926, 8.396, 4.683], [0.2, 8.843, 1.926], [3.404, 1.76, 6.601], [2.528, 4.571, 1.187], [7.523, 2.952, 5.731], [5.391, 5.158, 1.209], [2.783, 3.334, 4.176], [0.362, 0.265, 0.491], [7.428, 7.725, 5.333], [8.325, 1.353, 5.887], [1.317, 4.404, 9.63], [7.881, 0.553, 7.399], [3.719, 5.915, 0.846], [2.729, 7.396, 0.967], [5.484, 6.293, 7.779], [8.463, 1.952, 8.7], [2.318, 6.032, 4.757], [9.737, 2.839, 7.876], [1.036, 2.658, 9.24], [3.382, 3.811, 5.868], [8.592, 2.111, 4.37], [6.686, 1.573, 8.128], [0.863, 7.3, 1.281], [2.958, 4.958, 9.24], [3.416, 3.073, 1.749], [0.768, 4.912, 1.678], [1.164, 9.19, 8.843], [0.681, 1.999, 4.461], [6.867, 3.254, 8.603], [7.956, 0.547, 3.566], [9.112, 2.142, 1.613], [4.062, 3.716, 8.538], [6.156, 2.566, 2.753], [9.198, 4.179, 6.968], [5.193, 6.297, 5.916], [1.464, 7.452, 9.349], [5.144, 3.472, 1.695], [1.465, 1.653, 2.91], [1.535, 0.248, 1.807], [0.004, 2.848, 3.067], [7.952, 2.211, 2.821], [6.846, 5.521, 2.233], [9.435, 6.661, 6.439], [5.586, 1.963, 9.229], [9.445, 5.054, 9.556], [9.521, 6.781, 9.511], [1.34, 9.141, 6.157], [9.529, 1.237, 7.212], [5.418, 0.696, 5.24], [7.279, 4.241, 7.118], [2.796, 8.582, 9.364], [8.678, 5.184, 3.317], [0.9, 0.172, 3.752], [3.627, 5.562, 5.656], [4.297, 2.533, 0.277], [3.963, 4.745, 2.262], [4.751, 5.344, 9.063], [9.679, 8.369, 0.096], [7.163, 3.461, 4.053], [1.743, 4.94, 5.99], [3.068, 9.152, 1.264], [6.015, 2.892, 7.014], [3.988, 1.428, 3.831], [2.017, 8.397, 2.379], [2.686, 3.213, 9.74]], "C": [[1.177, 0.299, 7.437], [5.504, 1.338, 3.429], [2.077, 8.698, 3.94], [0.522, 5.416, 6.948], [9.473, 6.037, 1.214], [2.321, 1.271, 7.643], [6.714, 5.706, 6.738], [5.859, 7.41, 5.056], [6.349, 0.221, 3.767], [4.321, 3.056, 7.008], [7.824, 6.655, 6.314], [0.315, 4.422, 3.137], [2.583, 9.431, 5.104], [3.688, 0.721, 5.288], [2.098, 0.314, 0.22], [2.924, 2.266, 3.023], [9.191, 9.259, 3.384], [8.316, 6.152, 2.138], [7.151, 5.003, 3.814], [0.355, 7.919, 5.691], [9.489, 1.732, 0.234]], "H": [[5.442, 7.47, 7.939], [8.101, 7.184, 2.469], [4.124, 9.583, 1.588], [7.895, 9.138, 7.655], [3.66, 8.677, 8.555]]}}, "structure_relaxed_by_dft": {"cubic_cell_side_angstrom": 9.744, "positions_angstrom": {"B": [[1.021, 5.827, 8.516], [6.028, 8.617, 4.319], [6.808, 5.932, 4.988], [6.576, 1.325, 6.41], [1.649, 3.327, 5.451], [8.442, 3.97, 8.535], [3.29, 4.921, 3.86], [1.515, 7.5, 4.772], [1.489, 4.682, 4.151], [9.623, 2.593, 6.115], [5.526, 3.842, 9.628], [2.538, 1.562, 9.137], [8.953, 8.38, 4.686], [0.206, 8.866, 1.936], [3.422, 1.788, 6.597], [2.527, 4.565, 1.169], [7.447, 2.888, 5.746], [5.4, 5.177, 1.209], [2.662, 3.265, 4.151], [0.383, 0.294, 0.531], [7.449, 7.672, 5.268], [8.273, 1.282, 5.849], [1.282, 4.392, 9.62], [7.867, 0.533, 7.418], [3.699, 5.927, 0.843], [2.73, 7.402, 0.967], [5.513, 6.323, 7.812], [8.446, 1.929, 8.692], [2.284, 6.052, 4.729], [0.002, 2.834, 7.842], [1.065, 2.64, 9.185], [3.386, 3.852, 5.929], [8.537, 2.217, 4.416], [6.666, 1.573, 8.167], [0.877, 7.334, 1.293], [2.94, 4.974, 9.218], [3.415, 3.077, 1.729], [0.72, 4.899, 1.628], [1.17, 9.222, 8.867], [0.784, 2.145, 4.534], [6.865, 3.278, 8.611], [8.038, 0.602, 3.798], [9.072, 2.118, 1.618], [4.064, 3.737, 8.53], [6.127, 2.529, 2.701], [9.216, 4.215, 7.012], [5.23, 6.258, 5.88], [1.458, 7.463, 9.341], [5.131, 3.459, 1.649], [1.483, 1.658, 2.978], [1.565, 0.23, 1.851], [9.735, 2.853, 3.093], [7.973, 2.197, 2.855], [6.86, 5.495, 2.247], [9.435, 6.674, 6.459], [5.46, 1.706, 9.233], [9.439, 5.052, 9.563], [9.531, 6.794, 9.542], [1.341, 9.151, 6.177], [9.499, 1.207, 7.207], [5.401, 0.603, 5.331], [7.285, 4.224, 7.098], [2.8, 8.588, 9.366], [8.642, 5.237, 3.275], [0.969, 0.231, 3.792], [3.616, 5.518, 5.596], [4.307, 2.543, 0.244], [3.937, 4.74, 2.241], [4.753, 5.38, 9.08], [9.707, 8.39, 0.127], [7.149, 3.382, 4.011], [1.734, 4.981, 5.985], [3.111, 9.148, 1.25], [6.015, 2.887, 7.009], [4.035, 1.422, 3.819], [2.066, 8.387, 2.381], [2.69, 3.247, 9.737]], "C": [[1.166, 0.299, 7.453], [5.536, 1.309, 3.387], [2.165, 8.608, 3.947], [0.532, 5.438, 6.96], [9.502, 6.095, 1.231], [2.288, 1.332, 7.646], [6.713, 5.672, 6.662], [5.865, 7.352, 4.977], [6.398, 0.235, 3.869], [4.331, 3.053, 7.02], [7.82, 6.646, 6.301], [0.253, 4.422, 3.095], [2.543, 9.47, 5.064], [3.722, 0.731, 5.311], [2.137, 0.314, 0.235], [2.96, 2.226, 2.99], [9.285, 9.303, 3.468], [8.332, 6.232, 2.148], [7.139, 4.936, 3.784], [0.352, 7.94, 5.748], [9.496, 1.747, 0.224]], "H": [[5.595, 7.515, 7.912], [7.985, 7.259, 2.344], [4.171, 9.582, 1.564], [7.86, 9.114, 7.663], [3.648, 8.684, 8.539]]}}, "run_times": ["melt and quenches on learned NEPs in LAMMPS, and an anneal on PET-MAD-S 1.6, 6 runs (103 to 107 atoms): 2,875 to 6,368 s each on 4 vCPUs (AMD EPYC, Intel Xeon).", "r²SCAN+rVV10 relaxation in VASP, 6 runs (103 to 107 atoms): 463 to 1,289 s each on 16 vCPUs (AMD EPYC, Intel Xeon).", "r²SCAN response to a field in VASP, 3 runs (103 to 105 atoms): 392 to 1,424 s each on 16 vCPUs (AMD EPYC, Intel Xeon).", "r²SCAN+rVV10 force constants in VASP, 3 runs (103 to 105 atoms): 467 to 809 s each on 16 vCPUs (AMD EPYC, Intel Xeon).", "r²SCAN+rVV10 elastic constants in VASP, 6 runs (103 to 107 atoms): 435 to 1,148 s each on 16 vCPUs (AMD EPYC, Intel Xeon).", "HSE06 levels in VASP, 4 runs (103 to 107 atoms): 46 to 95 s each on 16 vCPUs (AMD EPYC, Intel Xeon).", "r²SCAN optical spectrum in VASP, 4 runs (103 to 107 atoms): 139 to 310 s each on 16 vCPUs (AMD EPYC, Intel Xeon).", "r²SCAN response to a field in VASP, with no result: 3,952 s on 16 vCPUs (AMD EPYC)."]}